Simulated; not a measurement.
{"formula": "MgCdSe2", "space_group": "R3m", "property": "large polarons", "method": {"name": "r²SCAN+rVV10, by Fröhlich's model and Feynman's solution of it, from the band masses, the Born charges and the vibrations at Γ, with the response to a field in r²SCAN", "program": "dft", "known_error": "In our tests on six simple semiconductors and halides, the electrons' coupling lay within 20% of the value that follows from measurements in five (listed by Devreese, arXiv:cond-mat/0004497) and was half of it in CuCl (whose measured phonon we took from memory), and holes, edges of d or f bands and compounds of Pb, Bi or Po weren't tested."}, "notes": ["Spin–orbit coupling is left out. Where an edge is made of the levels of Se, other than s levels, it can change that carrier's mass severalfold, and the other values change with the mass.", "Masses are in electron masses, at the polar phonons' energy from each band edge, and α is the Fröhlich coupling. The model leaves out short-range forces, which can trap a carrier whatever its α.", "The remaining notes are on the crystal's structure and ground state.", "The gap in r²SCAN+rVV10 is typically 20 to 30% too narrow, by our tests."], "values": {"electron_frohlich_coupling": 0.561, "electron_polaron_binding_meV": 18, "electron_polaron_mass_m_e": 0.17, "hole_frohlich_coupling": 1.27, "hole_polaron_binding_meV": 40, "hole_polaron_mass_m_e": 1.0, "mean_longitudinal_polar_phonon_meV": 31}, "structure": {"cell": {"a": 4.256, "c": 20.802}, "sites": [["Mg", "3a", 0, 0, 0], ["Cd", "3a", 0, 0, 0.4979], ["Se", "3a", 0, 0, 0.3709], ["Se", "3a", 0, 0, 0.8768]], "relaxed_in": "r²SCAN+rVV10", "starting_structure": "a calculated one from the Alexandria database"}, "ground_state": {"method": "r²SCAN+rVV10", "program": "dft", "energy_above_hull_meV_per_atom": 15, "magnetic_order": "none"}, "notes_on_the_results": {"notes": ["ε∞ is 5.21 and ε₀ is 8.00, and 1/ε∞ − 1/ε₀, as a mean over directions, is 0.0670. The longitudinal polar modes that screen most lie between 24 and 40 meV.", "Electrons, at Γ: the conductivity mass is 0.15, and α uses ⟨√m⟩² = 0.15. Summed over the polar modes, α is 0.56, and with a mean phonon of 31 meV the length √(ħ/2mω) is 28.1 Å. The polaron is bound by 17.6 meV, and its mass is 0.17.", "Holes, at Γ: the conductivity mass is 0.77, and α uses ⟨√m⟩² = 0.80, over 2 bands. Summed over the polar modes, α is 1.27, and with a mean phonon of 31 meV the length √(ħ/2mω) is 12.4 Å. The polaron is bound by 40.4 meV, and its mass is 1.0. With the band's anisotropy, the coupling is taken to add to the polaron's mass as α = 1.47 would in a round band. By direction and band, the masses run from about 0.15 to 6.3 or more, so one mass stands for them only roughly."]}, "run_times": {"this_property": ["r²SCAN+rVV10 finite-difference Γ-point phonons with their ground state (4 atoms, 196 k-points): 21 s on 16 vCPUs (AMD EPYC).", "r²SCAN DFPT permittivity and Born charges with their ground state (4 atoms, 196 k-points, further k-points of its own for the field's response): 46 s on 4 vCPUs (AMD EPYC).", "r²SCAN+rVV10 single point with band energies (4 atoms, 108 k-points, bands at 56 k-points): 9 s on 4 vCPUs (AMD EPYC).", "Together these used 9.3 vCPU-minutes."]}}